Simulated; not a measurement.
{"formula": "YWN3", "space_group": "Cmcm", "property": "phonon spectrum", "method": {"name": "harmonic phonons by finite displacements in r²SCAN", "program": "The DFT code for the forces and phonopy 4.13 for the interpolation, with our own scripts for the force constants and sums", "known_error": "In our tests of r²SCAN on insulators without moments, the highest optical frequency at Γ, without any longitudinal shift, was typically 1.3% from the measured one (91 crystals) and the entropy at 298 K 1.2% (62), with nine in ten within about 6 and 4%, but one soft polar mode was 30% too low."}, "notes": ["The force constants are from frozen waves at 6 distinct wavevectors, on a superlattice that is at least 6 Å across.", "The LO–TO splitting is from Born charges and ε∞ found by perturbation theory with r²SCAN.", "The optical frequencies at Γ are without the shift of the longitudinal modes.", "On a superlattice under 10 Å across the displacements may be off by 5% or more, since it has few of the long waves on which they rest.", "The sums over the modes are given whether or not the crystal survives to each temperature, and leave out anharmonicity and thermal expansion.", "An instability between the calculated wavevectors could be missed, as could a weak one to a uniform strain.", "The Debye temperature is that of a Debye spectrum with the same mean frequency, and can lie far from the usual one, which rests on the sound waves.", "The dispersion's lines are in the reciprocal axes of the conventional cell, and run from Γ up to the wave that doubles the primitive cell. A point with * is interpolated, which is least sure for the lowest branches, and can make a real mode imaginary. At ζ = 0 the longitudinal modes have their shift for that direction. On a superlattice under 10 Å across, a low mode with * can be off by half or more, as one was in our test of HfVGe.", "Wavevectors q are in the reciprocal axes of the conventional cell. After ≡ comes the shortest equivalent one.", "The values leave out spin–orbit coupling.", "The remaining notes are on the crystal's structure and ground state.", "The gap in r²SCAN is typically 20 to 30% too narrow, by our tests."], "caution": "The crystal's structure or ground state is in some doubt; see the notes after the results.", "values": {"has_imaginary_modes": false, "highest_frequency_cm-1": 983, "optical_frequencies_at_gamma_cm-1": [74, 108, 121, 141, 146, 147, 184, 186, 217, 264, 280, 296, 387, 409, 423, 431, 437, 452, 469, 590, 611, 612, 640, 717, 803, 951, 967], "highest_longitudinal_frequency_at_gamma_cm-1": 981, "frequencies_at_zone_boundary_cm-1": {"q = (1, 0, 0) ≡ (0, 1, 0)": [60, 61, 65, 68, 99, 119, 149, 154, 157, 179, 187, 236, 243, 295, 326, 388, 397, 420, 431, 436, 478, 501, 589, 613, 613, 670, 721, 799, 964, 983], "q = (0, 0, 1/2)": [72, 72, 77, 77, 127, 127, 129, 129, 169, 169, 212, 212, 297, 297, 374, 374, 387, 387, 441, 441, 459, 459, 606, 606, 615, 615, 899, 899, 939, 939], "q = (1, 0, 1/2) ≡ (0, 1, 1/2)": [84, 84, 94, 94, 126, 126, 144, 144, 155, 155, 217, 217, 304, 304, 384, 384, 399, 399, 444, 444, 449, 449, 607, 607, 612, 612, 877, 877, 942, 942], "q = (1/2, 1/2, 0)": [107, 118, 119, 127, 138, 152, 172, 187, 208, 227, 243, 259, 268, 268, 291, 352, 424, 425, 433, 465, 478, 512, 540, 570, 659, 726, 789, 793, 955, 959], "q = (1/2, 1/2, 1/2)": [107, 107, 118, 118, 144, 144, 175, 175, 214, 214, 243, 243, 300, 300, 335, 335, 419, 419, 455, 455, 487, 487, 554, 554, 694, 694, 801, 801, 958, 958]}, "dispersion_cm-1": {"(ζ, 0, 0)": {"ζ = 0": [0, 0, 0, 74, 108, 121, 146, 146, 147, 184, 186, 217, 265, 280, 296, 387, 423, 430, 431, 437, 452, 469, 590, 611, 640, 717, 803, 850, 951, 967], "ζ = 1/2*": [101, 120, 123, 125, 139, 152, 173, 186, 209, 227, 245, 257, 265, 275, 287, 353, 420, 433, 433, 465, 468, 519, 543, 565, 660, 725, 789, 793, 955, 959], "ζ = 1": [60, 61, 65, 68, 99, 119, 149, 154, 157, 179, 187, 236, 243, 295, 326, 388, 397, 420, 431, 436, 478, 501, 589, 613, 613, 670, 721, 799, 964, 983]}, "(0, ζ, 0)": {"ζ = 0": [0, 0, 0, 74, 108, 121, 141, 146, 147, 184, 186, 264, 265, 280, 296, 387, 409, 423, 431, 437, 469, 517, 590, 611, 612, 670, 717, 803, 967, 981], "ζ = 1/2*": [32, 38, 65, 73, 91, 129, 138, 151, 154, 179, 187, 249, 253, 294, 308, 388, 402, 429, 431, 431, 472, 510, 589, 612, 613, 670, 719, 801, 966, 982], "ζ = 1": [60, 61, 65, 68, 99, 119, 149, 154, 157, 179, 187, 236, 243, 295, 326, 388, 397, 420, 431, 436, 478, 501, 589, 613, 613, 670, 721, 799, 964, 983]}, "(0, 0, ζ)": {"ζ = 0": [0, 0, 0, 74, 108, 121, 141, 147, 164, 184, 186, 217, 279, 280, 317, 387, 409, 423, 431, 437, 452, 469, 590, 611, 612, 640, 803, 913, 951, 967], "ζ = 1/4*": [37, 44, 80, 81, 108, 120, 136, 138, 160, 185, 199, 214, 285, 292, 336, 384, 399, 412, 433, 438, 458, 465, 596, 611, 612, 628, 838, 917, 947, 954], "ζ = 1/2": [72, 72, 77, 77, 127, 127, 129, 129, 169, 169, 212, 212, 297, 297, 374, 374, 387, 387, 441, 441, 459, 459, 606, 606, 615, 615, 899, 899, 939, 939]}}, "density_of_states": {"bin_width_cm-1": 50, "percent_of_modes": [1, 6, 14, 12, 8, 7, 4, 4, 11, 8, 1, 4, 4, 3, 2, 2, 4, 1, 2, 5]}, "mean_frequency_cm-1": 393, "mean_frequency_by_element_cm-1": {"Y": 175, "W": 194, "N": 532}, "debye_temperature_of_the_mean_frequency_K": 754, "widest_gap_cm-1": 21, "branch_groups": [{"branches": 22, "range_cm-1": [0, 519], "kinetic_energy_percent": {"N": 48, "Y": 27, "W": 25}}, {"branches": 6, "range_cm-1": [540, 917], "kinetic_energy_percent": {"N": 93}}, {"branches": 2, "range_cm-1": [938, 983], "kinetic_energy_percent": {"N": 98}}], "zero_point_energy_meV_per_atom": 73.1, "vibrational_free_energy_meV_per_atom": {"50 K": 73, "100 K": 71, "200 K": 62, "298 K": 46, "600 K": -39, "1000 K": -206}, "vibrational_entropy_J_per_K_mol_atoms": {"50 K": 1.3, "100 K": 5.0, "200 K": 12.7, "298 K": 19.3, "600 K": 33.8, "1000 K": 45.7}, "isochoric_heat_capacity_J_per_K_mol_atoms": {"50 K": 3.1, "100 K": 8.0, "200 K": 14.5, "298 K": 18.2, "600 K": 22.6, "1000 K": 24.0}, "isochoric_specific_heat_at_298_K_J_per_g_K": 0.289, "mean_on_site_force_constant_N_per_m": {"Y": 184, "W": 725, "N": 276}, "rms_displacement_along_one_axis_at_298_K_Å": {"Y": 0.068, "W": 0.058, "N": 0.077}, "rms_displacement_along_one_axis_at_0_K_Å": {"Y": 0.035, "W": 0.027, "N": 0.054}, "rms_displacement_by_axis_at_298_K_Å": {"Y": {"a": 0.058, "b": 0.076, "c": 0.069}, "W": {"a": 0.051, "b": 0.068, "c": 0.055}, "N": {"a": 0.071, "b": 0.087, "c": 0.074}}}, "structure": {"cell": {"a": 3.434, "b": 13.166, "c": 6.029}, "sites": [["Y", "4c", 0, 0.1846, 0.25], ["W", "4c", 0, 0.429, 0.25], ["N", "4c", 0, 0.9965, 0.25], ["N", "8f", 0, 0.3404, 0.0186]], "relaxed_in": "r²SCAN", "starting_structure": "a calculated one from the Materials Project"}, "ground_state": {"method": "r²SCAN", "program": "dft", "energy_above_hull_meV_per_atom": 28, "magnetic_order": "none"}, "notes_on_the_results": {"notes": ["The zone's boundary is listed only where a wave doubles the cell. The softest mode there has 77% of its kinetic energy on W and 14% on N, and moves the atoms mostly along c.", "The remaining notes are on the crystal's structure and ground state.", "The crystal lies 28 meV per atom above another structure of this formula, one from our own calculations in space group Pnma."]}, "run_times": {"this_property": ["r²SCAN single point, 11 runs (10 atoms, 192 k-points): 16 to 33 s each on 4 vCPUs (AMD EPYC), summing to 5.3 min.", "r²SCAN single point, 32 runs (20 atoms, 96 k-points): 8 to 18 s each on 16 vCPUs (AMD EPYC), summing to 7.5 min.", "r²SCAN DFPT permittivity and Born charges with their ground state (10 atoms, 144 k-points, further k-points of its own for the field's response): 16 s on 16 vCPUs (AMD EPYC).", "phonopy, phonon spectrum and thermal properties from given force constants (10 atoms): 2 s on 4 vCPUs (Intel Xeon).", "phonopy, phonon density of states from given force constants (10 atoms): 2 s on 4 vCPUs (Intel Xeon).", "phonopy, phonon dispersion from given force constants (10 atoms): 1 s on 4 vCPUs (Intel Xeon).", "Together these used 2.4 vCPU-hours."]}}